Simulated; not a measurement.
{"formula": "W3Te4Se2", "space_group": "P-6m2", "property": "phonon spectrum", "method": {"name": "harmonic phonons by finite displacements in r²SCAN+rVV10", "program": "Our DFT code for the forces and phonopy 4.13 for the interpolation, with our own scripts for the force constants and sums", "known_error": "In our tests of r²SCAN, 11 of 136 crystals with a measured structure had an imaginary mode, and in 7 crystals whose lowest mode was at 20i to 73i cm⁻¹, VASP's lay within 9 cm⁻¹ of it."}, "notes": ["The force constants are from frozen waves at 4 distinct wavevectors, on a superlattice that is at least 6 Å across.", "The LO–TO splitting is from Born charges and ε∞ found by perturbation theory in our DFT code with r²SCAN.", "The optical frequencies at Γ are without the shift of the longitudinal modes.", "The zone's boundary is listed only where a wave doubles the cell.", "The dispersion's lines are in the reciprocal axes of the conventional cell, and run from Γ up to the wave that doubles the primitive cell. A point with * is interpolated, which is least sure for the lowest branches, and can make a real mode imaginary. At ζ = 0 the longitudinal modes have their shift for that direction. On a superlattice under 10 Å across, a low mode with * can be off by half or more, as one was in our test of HfVGe.", "A negative frequency is an imaginary one.", "The values leave out spin–orbit coupling.", "The remaining notes are on the crystal's structure and ground state.", "The ground state's two gaps alone don't show whether spin–orbit coupling has inverted the bands.", "With spin–orbit coupling a gap in r²SCAN+rVV10 is usually too narrow, unless the bands are inverted, so it needn't be nearer the real one than the gap without."], "caution": "Some of these results are doubtful; see the notes after them.", "structure": {"cell": {"a": 3.451, "c": 21.527}, "sites": [["W", "1a", 0, 0, 0], ["W", "2h", "1/3", "2/3", 0.3166], ["Te", "2g", 0, 0, 0.2314], ["Te", "2g", 0, 0, 0.4018], ["Se", "2h", "1/3", "2/3", 0.075]], "relaxed_in": "r²SCAN+rVV10", "starting_structure": "a calculated one from the Alexandria database"}, "values": {"has_imaginary_modes": true, "most_imaginary_frequency_cm-1": -8, "most_imaginary_at": "A", "highest_frequency_cm-1": 293, "optical_frequencies_at_gamma_cm-1": [5, 5, 19, 19, 25, 31, 124, 124, 124, 124, 167, 167, 182, 183, 202, 202, 202, 202, 233, 233, 248, 249, 251, 292], "highest_longitudinal_frequency_at_gamma_cm-1": 293, "frequencies_at_zone_boundary_cm-1": {"A": [-8, -8, 10, 10, 15, 16, 18, 18, 33, 124, 124, 124, 124, 167, 167, 182, 183, 202, 202, 202, 202, 233, 233, 248, 250, 250, 293], "L": [76, 76, 77, 78, 91, 108, 109, 112, 126, 143, 143, 162, 164, 179, 180, 181, 197, 200, 200, 211, 213, 213, 222, 222, 222, 236, 252], "M": [76, 76, 77, 78, 91, 107, 111, 112, 126, 143, 143, 162, 164, 179, 180, 181, 197, 200, 200, 211, 212, 213, 222, 222, 222, 236, 252]}, "dispersion_cm-1": {"(ζ, 0, 0)": {"ζ = 0": [0, 0, 0, 5, 5, 19, 19, 25, 31, 124, 124, 124, 124, 167, 167, 182, 183, 202, 202, 202, 206, 233, 233, 248, 249, 251, 292], "ζ = 1/4*": [53, 54, 64, 66, 67, 69, 74, 75, 93, 134, 134, 153, 154, 168, 169, 173, 187, 201, 201, 215, 216, 217, 228, 234, 234, 255, 266], "ζ = 1/2": [76, 76, 77, 78, 91, 107, 111, 112, 126, 143, 143, 162, 164, 179, 180, 181, 197, 200, 200, 211, 212, 213, 222, 222, 222, 236, 252]}, "(ζ, ζ, 0)": {"ζ = 0": [0, 0, 0, 5, 5, 19, 19, 25, 31, 124, 124, 124, 124, 167, 167, 182, 183, 202, 202, 202, 206, 233, 233, 248, 249, 251, 292], "ζ = 1/3*": [73, 75, 106, 106, 111, 112, 114, 126, 127, 154, 156, 162, 162, 165, 165, 191, 191, 195, 201, 201, 215, 216, 217, 218, 222, 229, 253], "ζ = 1/2": [76, 76, 77, 78, 91, 107, 111, 112, 126, 143, 143, 162, 164, 179, 180, 181, 197, 200, 200, 211, 212, 213, 222, 222, 222, 236, 252]}, "(0, 0, ζ)": {"ζ = 0": [0, 0, 0, 5, 5, 19, 19, 25, 31, 124, 124, 124, 124, 167, 167, 182, 183, 202, 202, 202, 202, 233, 233, 248, 250, 251, 293], "ζ = 1/4*": [-6, -6, 8, 8, 8, 19, 19, 22, 32, 124, 124, 124, 124, 167, 167, 182, 183, 202, 202, 202, 202, 233, 233, 248, 250, 251, 293], "ζ = 1/2": [-8, -8, 10, 10, 15, 16, 18, 18, 33, 124, 124, 124, 124, 167, 167, 182, 183, 202, 202, 202, 202, 233, 233, 248, 250, 250, 293]}}, "density_of_states": {"bin_width_cm-1": 20, "percent_of_modes": [0, 2, 4, 11, 8, 7, 5, 8, 14, 7, 17, 11, 6, 1, 0], "percent_imaginary": "<0.1"}, "mean_frequency_cm-1": null, "zero_point_energy_meV_per_atom": null, "vibrational_entropy_J_per_K_mol_atoms": null, "isochoric_heat_capacity_J_per_K_mol_atoms": null}, "ground_state": {"method": "r²SCAN+rVV10", "program": "our DFT code", "energy_above_hull_meV_per_atom": 62, "magnetic_order": "none"}, "notes_on_the_results": {"notes": ["There are imaginary modes at 1 of the 4 wavevectors that were calculated. The lowest calculated mode is 8i cm⁻¹ at A. It has 46% of its kinetic energy on Te and 44% on W, and moves the atoms mostly perpendicular to c. So the crystal would probably distort at 0 K, unless zero-point motion prevents it. Heat can make such a structure stable, which harmonic phonons can't show.", "The sums over the modes don't count as values, since they need every mode to be real. With every imaginary mode taken as a real one of the same size, the sums over the zone give a mean frequency of 158 cm⁻¹, a zero-point energy of 29.4 meV per atom, and at 298 K an entropy of 35.1 and a heat capacity of 23.6 J/(K·mol of atoms).", "The remaining notes are on the crystal's structure and ground state.", "In r²SCAN+rVV10, a gap as narrow as this crystal's is often half the real one, or less."]}, "run_times": {"this_property": ["Our DFT code, r²SCAN+rVV10 single point (9 atoms, 288 k-points): 27 s on 4 vCPUs (Intel Xeon).", "Our DFT code, r²SCAN+rVV10 single point, 33 runs: from 22 s (9 atoms, 288 k-points) to 1.9 min (18 atoms, 144 k-points) on 16 vCPUs, summing to 31 min.", "Our DFT code, r²SCAN DFPT permittivity and Born charges with their ground state (9 atoms, 242 k-points, 1,600-point k-mesh for the field's response in a reduced basis): 3.3 min on 16 vCPUs (AMD EPYC).", "phonopy, phonon spectrum and thermal properties from given force constants (9 atoms): 2 s on 4 vCPUs (Intel Xeon).", "phonopy, phonon density of states from given force constants (9 atoms): 2 s on 4 vCPUs (Intel Xeon).", "phonopy, phonon dispersion from given force constants (9 atoms): 1 s on 4 vCPUs (AMD EPYC).", "Together these used 9.1 vCPU-hours."]}}